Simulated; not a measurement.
{"case": "Hf in place of Ni at the interface of NiSi(101) on Si(111)", "method": "The results below are calculated by density functional theory, and not measured. Each follows the name of its functional. The learned potential PET-MAD relaxed 203 starting structures. From its lowest and undistorted sites, r²SCAN in our DFT code (PAW, 500 eV, Gaussian smearing of 0.1 eV) relaxed 22 to 0.02 eV/Å on a shifted 3×3 k-mesh, and gave the listed sites' values on 6×6. The slab has a dipole correction. Its two ends are held, at the distance that PET-MAD's relaxation or else the clean cell gave, unless r²SCAN's stress across it was over 0.3 GPa and so reset that. HSE06, also in our DFT code, ran on the whole cell at r²SCAN's structures. Its value is its difference from r²SCAN on 4×4, added to r²SCAN's. Taking that on 3×3 instead moves the energies and shifts that are given by up to 0.02 eV. For 2 of HSE06's sites our DFT code warned that a state with a gap or unpaired electrons might lie lower, which wasn't pursued. Band edges are the bulk crystal's in the same functional, placed in the cell by the potential at its atoms. For the lower density, each region's lowest site, and any undistorted rival of a distorted one, were relaxed again by r²SCAN in a wider cell, with spin where they had it and values on 3×3. So were other listed sites of the main sites' sort, lowest first, for as long as the small cell put one over 0.1 eV under the wider cell's lowest so far, but for any that our test marks as bonding across the cell. The meshes leave a change of under about 0.03 eV between the densities unresolved. A site has spin only where a moment is given. Nothing has spin–orbit coupling.", "check_against_measurements": "This method failed its check against measurements: r²SCAN missed 14 segregation and partition energies at silicides and germanides by 0.46 eV (root mean square), against 0.28 eV for guessing zero, though nearly all of those rest on one study each and about half weren't at equilibrium. Its shifts at the lowest site missed 22 measured changes in the effective barrier, mostly at unknown densities of dopant, by 0.26 eV, against 0.29 eV for guessing no change, and had the right sign for only 11 of the 15 that were 0.1 eV or more. No measurement tested the segregation energy from the semiconductor's interior, which site is lowest, the barriers themselves, or any value in HSE06 or at the lower density.", "numerical_checks": "In 24 cases at contacts, r²SCAN single points in VASP came within 0.08 eV of our DFT code's for one segregation energy each and any shift, and a finer k-mesh moved those by up to 0.04 eV. A longer search found no lower site for that energy but for a form of Se in Si that only a dense sheet can take. A slab thinner by a fifth moved four dopants' energies at one contact by up to 0.07 eV from the semiconductor's interior and 0.13 eV from the metal's.", "limits": "This is one ordered interface at 0 K, with one dopant atom in each cell. It has no steps, dislocations, vacancies, clusters or second phases, which can dominate a real sample, and nothing tests whether so much of the dopant would dissolve.", "interface": "Calculated figures here are r²SCAN's, unless another method is named. NiSi (MnP type, space group Pnma, with a = 5.11, b = 3.35 and c = 5.57 Å before straining) is laid with its (101) face on Si(111), and its [1 0 −1] direction along the semiconductor's [1 0 −1]. The semiconductor has r²SCAN's own lattice, and the contact is strained to fit it, by +1.9% along that direction and −0.4% across it. That leaves it under a mean tension of 2.4 GPa, which a relaxed film lacks. That stress lowers a dopant's energy inside the contact by about 0.08 eV for each 5 Å³ that it adds, and does the opposite for one that shrinks the crystal. This orientation was picked because it fits a small cell, and needn't be the one in which a real film grows. The Si ends in a plane of 4 Si. The next plane has 4 Si, and the one over it 4 Ni and 2 Si. At the interface, 3 Si lie off the contact's own sites, and are counted with it. The bonds from the semiconductor to the contact, up to 1.2 times the sum of the covalent radii, are 4 Si–Si of 2.31 to 2.40 Å. The slab has 29 Å of the semiconductor under 15 Å of the contact. The contact's far face is held on the strained crystal's sites, and is bare. Hydrogen closes every bond of the semiconductor's far face. The learned potential PET-MAD searched over where each crystal ends and how the two lie, with single atoms of Ni and Si added or removed, and r²SCAN relaxed 10 of its lowest structures. The lowest of those was taken. Short anneals with that potential then found no lower arrangement of the same atoms. The search may have missed a lower structure, and kept only abrupt ones, so any mixing or further reaction of the two crystals is left out. The structure wasn't compared with a measured one.", "definitions": "The segregation energy is that of the cell with Hf on the lowest site found at the interface, less that with it on the lowest found in one side's interior, both in place of Ni. It is negative where the dopant prefers the interface, which reaches from about 3.1 Å under the boundary to 3.5 Å over it. The boundary is the height at which Si, below, meets NiSi. The energies in sites count from that lowest site at the interface. Every cell is neutral and has one dopant, so in an interior too the dopants form a sheet. Its carriers can pass to the other side, 1 to 2 nm away, so that reference isn't a bulk crystal's at a set Fermi level. The shift is the doped cell's barrier for electrons less the clean cell's, from the electrostatic potential at the deep atoms of each side, so that it includes any band bending in the first 1 to 2 nm. The barrier for holes changes by as much the other way. A barrier lies between the Fermi level and a band edge of bulk Si, and is negative where the Fermi level is in that band. Hf was also tried in place of Si or as an interstitial, with DFT only where the potential put that near the lowest. Sites that replace different atoms are compared at the chemical potentials that the crystals Si and NiSi set.", "warnings": ["Some of these results are doubtful; see the notes after them."], "dopant_density_in_1e14_per_cm2": 1.95, "segregation_energy_eV": {"from the interior of NiSi": {"r2SCAN": -2.11, "HSE06": -2.31}}, "electron_barrier_shift_eV": {"r2SCAN": 0.1, "HSE06": 0.11}, "lowest_site_at_the_interface": {"relaxed_in": "r2SCAN", "place": "the second atomic layer of NiSi", "sort": "in place of Ni", "height_over_the_boundary_A": 1.8, "neighbours": "8 Si at 2.60 to 2.88 Å and 3 Ni at 3.16 to 3.41 Å", "replaces_atom": 87, "moved_off_that_site_A": 0.9, "largest_move_of_another_atom_A": 1.3}, "barriers_eV": {"r2SCAN": {"clean": {"for electrons": 0.39, "for holes": 0.39}, "doped": {"for electrons": 0.49, "for holes": 0.29}}, "HSE06": {"clean": {"for electrons": 0.52, "for holes": 0.64}, "doped": {"for electrons": 0.63, "for holes": 0.53}}}, "at_a_lower_density_in_r2SCAN": {"dopant_density_in_1e14_per_cm2": 0.97, "segregation_energy_eV": {"from the interior of NiSi": -2.34}, "electron_barrier_shift_eV": 0.08, "neighbours_at_the_interface": "8 Si at 2.60 to 2.89 Å and 3 Ni at 3.13 to 3.28 Å"}, "over_all_sorts_of_site_in_r2SCAN": {"lowest_sort": {"at the interface": "in place of Ni", "inside Si": "in place of Si", "inside NiSi": "in place of Si"}, "segregation_energy_eV": {"from the interior of Si": -3.3, "from the interior of NiSi": -1.24}, "electron_barrier_shift_eV": 0.1}, "sites": [{"relaxed_in": "r2SCAN", "place": "the interior of Si", "sort": "in place of Si", "height_over_the_boundary_A": -14.8, "neighbours": "6 Si at 2.53 to 3.14 Å", "replaces_atom": 36, "moved_off_that_site_A": 0.8, "counts_as_the_interface": false, "energy_eV": {"r2SCAN": 3.3}, "raises_the_upper_ends_levels_against_the_lowers_by_eV": {"r2SCAN": 0.2}}, {"relaxed_in": "r2SCAN", "place": "the interior of Si", "sort": "in place of Si", "height_over_the_boundary_A": -14.6, "neighbours": "4 Si at 2.58 to 2.59 Å", "replaces_atom": 36, "counts_as_the_interface": false, "energy_eV": {"r2SCAN": 3.33}}, {"relaxed_in": "r2SCAN", "place": "the second atomic layer of NiSi", "sort": "in place of Ni", "height_over_the_boundary_A": 1.8, "neighbours": "8 Si at 2.60 to 2.88 Å and 3 Ni at 3.16 to 3.41 Å", "replaces_atom": 87, "moved_off_that_site_A": 0.9, "largest_move_of_another_atom_A": 1.3, "counts_as_the_interface": true, "energy_eV": {"r2SCAN": 0.0, "HSE06": 0.0}, "electron_barrier_shift_eV": {"r2SCAN": 0.1, "HSE06": 0.11}}, {"relaxed_in": "r2SCAN", "place": "the second atomic layer of NiSi", "sort": "in place of Ni", "height_over_the_boundary_A": 1.9, "neighbours": "8 Si at 2.57 to 2.91 Å and 2 Ni at 3.17 to 3.22 Å", "replaces_atom": 100, "moved_off_that_site_A": 0.7, "counts_as_the_interface": true, "energy_eV": {"r2SCAN": 0.22}, "electron_barrier_shift_eV": {"r2SCAN": 0.06}}, {"relaxed_in": "r2SCAN", "place": "the second atomic layer of NiSi", "sort": "in place of Ni", "height_over_the_boundary_A": 1.9, "neighbours": "8 Si at 2.65 to 3.13 Å and 2 Ni at 3.13 to 3.21 Å", "replaces_atom": 101, "moved_off_that_site_A": 0.6, "largest_move_of_another_atom_A": 0.9, "counts_as_the_interface": true, "energy_eV": {"r2SCAN": 0.56}, "electron_barrier_shift_eV": {"r2SCAN": 0.06}}, {"relaxed_in": "r2SCAN", "place": "the second atomic layer of NiSi", "sort": "in place of Ni", "height_over_the_boundary_A": 1.9, "neighbours": "8 Si at 2.65 to 3.20 Å and 2 Ni at 3.12 to 3.17 Å", "replaces_atom": 88, "moved_off_that_site_A": 0.6, "largest_move_of_another_atom_A": 0.9, "counts_as_the_interface": true, "energy_eV": {"r2SCAN": 0.73}, "electron_barrier_shift_eV": {"r2SCAN": 0.04}}, {"relaxed_in": "r2SCAN", "place": "the interior of NiSi", "sort": "in place of Si", "height_over_the_boundary_A": 8.6, "neighbours": "7 Ni at 2.47 to 3.07 Å and 6 Si at 2.85 to 3.01 Å", "replaces_atom": 136, "counts_as_the_interface": false, "energy_eV": {"r2SCAN": 1.3}}, {"relaxed_in": "r2SCAN", "place": "the interior of NiSi", "sort": "in place of Ni", "height_over_the_boundary_A": 8.8, "neighbours": "7 Si at 2.53 to 3.33 Å and 6 Ni at 2.63 to 3.35 Å", "replaces_atom": 135, "counts_as_the_interface": false, "energy_eV": {"r2SCAN": 2.11, "HSE06": 2.31}}, {"relaxed_in": "r2SCAN", "place": "the interior of NiSi", "sort": "in place of Ni", "height_over_the_boundary_A": 9.7, "neighbours": "7 Si at 2.52 to 3.25 Å and 6 Ni at 2.63 to 3.36 Å", "replaces_atom": 119, "counts_as_the_interface": false, "energy_eV": {"r2SCAN": 2.18}}, {"relaxed_in": "r2SCAN", "place": "the interior of NiSi", "sort": "in place of Si", "height_over_the_boundary_A": 9.9, "neighbours": "7 Ni at 2.48 to 3.08 Å and 6 Si at 2.84 to 3.03 Å", "replaces_atom": 124, "counts_as_the_interface": false, "energy_eV": {"r2SCAN": 1.24}}], "change_in_an_electrons_potential_energy": {"about": "In r²SCAN, with the dopant on that lowest site: the median over the other atoms in slices of 4 Å, against the deep atoms of Si.", "height_over_the_boundary_A": [-30, -27, -23, -18, -14, -10, -6, -2, 2, 6, 10, 14, 16], "eV": [0.0, 0.0, 0.0, 0.0, 0.0, 0.0, 0.0, 0.0, -0.06, -0.11, -0.1, -0.1, -0.09]}, "structures": {"about": "Cartesian positions in Å, both relaxed in r²SCAN. The doped one has the lowest site at the interface, and began from PET-MAD's relaxed structure. Atoms count from 1.", "cell": [[0.0, 6.6678, 0.0], [-7.6993, 0.0, 0.0], [0.0, 0.0, 60.8106]], "boundary_z": 38.18, "held_atoms": [1, 2, 8, 9, 15, 16, 22, 23, 29, 30, 31, 32, 126, 127, 128, 129, 130, 131, 132, 133, 145, 146, 147, 148, 149, 150, 151, 152], "clean": ["Si -5.764 3.333 7.995", "Si -3.839 4.444 8.755", "Si -3.841 4.445 11.110", "Si -1.916 5.556 11.897", "Si -1.918 5.556 14.254", "Si -7.692 6.667 15.041", "Si -7.694 6.668 17.399", "Si -7.689 6.666 7.995", "Si -5.764 1.110 8.755", "Si -5.766 1.111 11.110", "Si -3.841 2.222 11.897", "Si -3.843 2.222 14.254", "Si -1.918 3.333 15.040", "Si -1.919 3.334 17.398", "Si -1.914 3.333 7.995", "Si -7.689 4.444 8.755", "Si -7.691 4.445 11.110", "Si -5.766 5.556 11.897", "Si -5.767 5.556 14.254", "Si -3.843 6.667 15.041", "Si -3.844 6.668 17.399", "Si -3.839 6.666 7.995", "Si -1.914 1.110 8.755", "Si -1.916 1.111 11.110", "Si -7.691 2.222 11.897", "Si -7.692 2.222 14.254", "Si -5.768 3.333 15.040", "Si -5.769 3.334 17.398", "H -5.764 3.333 6.500", "H -7.689 6.666 6.500", "H -1.914 3.333 6.500", "H -3.839 6.666 6.500", "Si -5.769 1.111 18.185", "Si -5.771 1.112 20.543", "Si -3.846 2.223 21.330", "Si -3.848 2.224 23.688", "Si -1.924 3.335 24.477", "Si -1.927 3.335 26.836", "Si -7.701 4.447 27.620", "Si -7.705 4.447 29.979", "Si -5.787 5.563 30.772", "Si -7.694 4.445 18.184", "Si -7.695 4.445 20.542", "Si -5.770 5.556 21.327", "Si -5.771 5.556 23.684", "Si -3.848 6.668 24.470", "Si -3.850 6.668 26.827", "Si -1.921 1.106 27.607", "Si -1.919 1.102 29.961", "Si -7.706 2.220 30.753", "Si -1.919 1.111 18.186", "Si -1.921 1.112 20.544", "Si -7.696 2.223 21.331", "Si -7.697 2.224 23.690", "Si -5.772 3.335 24.477", "Si -5.774 3.337 26.837", "Si -3.850 4.451 27.625", "Si -3.853 4.455 29.987", "Si -1.925 5.557 30.784", "Si -3.844 4.445 18.184", "Si -3.845 4.445 20.541", "Si -1.921 5.556 21.329", "Si -1.922 5.557 23.686", "Si -7.695 6.667 24.469", "Si -7.695 6.666 26.825", "Si -5.773 1.112 27.617", "Si -5.773 1.114 29.975", "Si -3.835 2.222 30.738", "Si -5.798 5.563 33.134", "Si -3.870 0.010 33.894", "Si -3.900 0.019 36.244", "Si -2.466 1.166 39.442", "Si -7.708 2.221 33.108", "Si -5.756 3.308 33.832", "Si -5.720 3.309 36.163", "Si -3.847 4.466 37.010", "Si -4.459 4.518 39.267", "Si -1.931 5.559 33.153", "Si -0.018 0.022 33.955", "Si -0.022 0.046 36.338", "Si -5.736 1.171 39.537", "Si -3.822 2.220 33.085", "Si -1.918 3.331 33.937", "Si -1.917 3.329 36.315", "Si -7.625 4.435 36.931", "Si -6.796 4.504 39.088", "Ni -0.251 4.511 40.892", "Ni -4.119 6.390 40.586", "Ni -2.935 6.154 42.953", "Ni -6.649 4.504 42.990", "Si -1.287 4.507 42.937", "Si -6.411 6.209 41.332", "Si -1.841 6.068 40.905", "Si -4.433 4.504 42.044", "Ni -4.482 4.506 44.382", "Ni -0.663 6.203 44.421", "Si -2.921 6.168 45.222", "Si -6.087 6.167 44.586", "Si -0.969 4.506 45.960", "Ni -0.275 1.161 40.704", "Ni -4.120 2.625 40.572", "Ni -2.932 2.857 42.950", "Ni -6.735 1.175 43.041", "Si -1.319 1.171 42.796", "Si -6.422 2.802 41.316", "Si -1.830 2.938 40.898", "Si -4.513 1.179 42.290", "Ni -4.459 1.173 44.488", "Ni -0.663 2.810 44.419", "Si -2.919 2.846 45.221", "Si -6.087 2.845 44.589", "Si -0.984 1.173 45.986", "Si -5.783 1.142 37.133", "Si -2.011 1.109 37.122", "Ni -7.106 6.168 46.731", "Ni -3.223 4.506 46.779", "Si -5.490 4.506 46.557", "Ni -0.964 4.506 48.223", "Ni -4.854 6.166 48.154", "Ni -3.620 6.172 50.486", "Ni -7.413 4.506 50.539", "Si -1.994 4.506 50.356", "Si -7.100 6.171 48.990", "Si -2.577 6.169 48.375", "Si -5.177 4.506 49.728", "Ni -5.131 4.506 51.980", "Ni -1.325 6.173 51.924", "Ni -0.077 6.173 54.255", "Ni -3.883 4.506 54.311", "Si -6.162 4.506 54.104", "Si -3.571 6.173 52.748", "Si -6.744 6.173 52.130", "Si -1.636 4.506 53.486", "Ni -7.107 2.845 46.732", "Ni -3.230 1.173 46.799", "Si -5.508 1.172 46.588", "Ni -0.968 1.173 48.227", "Ni -4.854 2.846 48.154", "Ni -3.620 2.840 50.486", "Ni -7.413 1.172 50.532", "Si -1.996 1.172 50.365", "Si -7.100 2.842 48.990", "Si -2.577 2.843 48.376", "Si -5.171 1.172 49.724", "Ni -5.131 1.172 51.980", "Ni -1.325 2.839 51.924", "Ni -0.077 2.839 54.255", "Ni -3.883 1.172 54.311", "Si -6.162 1.172 54.104", "Si -3.571 2.839 52.748", "Si -6.744 2.839 52.130", "Si -1.636 1.172 53.486"], "doped": ["Si -5.764 3.333 8.118", "Si -3.839 4.444 8.878", "Si -3.864 4.436 11.233", "Si -1.942 5.546 12.019", "Si -1.962 5.540 14.376", "Si -7.739 6.650 15.163", "Si -7.760 6.643 17.520", "Si -7.689 6.666 8.118", "Si -5.764 1.110 8.877", "Si -5.789 1.102 11.232", "Si -3.867 2.212 12.019", "Si -3.887 2.206 14.376", "Si -1.965 3.316 15.162", "Si -1.985 3.309 17.520", "Si -1.914 3.333 8.118", "Si -7.689 4.444 8.878", "Si -7.714 4.436 11.233", "Si -5.792 5.546 12.019", "Si -5.812 5.540 14.376", "Si -3.890 6.650 15.163", "Si -3.910 6.644 17.520", "Si -3.839 6.666 8.118", "Si -1.914 1.110 8.877", "Si -1.939 1.102 11.232", "Si -7.716 2.212 12.019", "Si -7.737 2.206 14.376", "Si -5.815 3.316 15.162", "Si -5.835 3.309 17.519", "H -5.764 3.333 6.623", "H -7.689 6.666 6.623", "H -1.914 3.333 6.623", "H -3.839 6.666 6.623", "Si -5.838 1.086 18.307", "Si -5.858 1.080 20.664", "Si -3.936 2.189 21.450", "Si -3.957 2.183 23.807", "Si -2.036 3.294 24.595", "Si -2.057 3.288 26.953", "Si -7.833 4.394 27.737", "Si -7.854 4.385 30.094", "Si -5.945 5.502 30.888", "Si -7.762 4.419 18.306", "Si -7.783 4.413 20.664", "Si -5.861 5.523 21.449", "Si -5.881 5.517 23.807", "Si -3.958 6.627 24.593", "Si -3.978 6.622 26.950", "Si -2.055 1.064 27.736", "Si -2.072 1.060 30.093", "Si -7.848 2.162 30.889", "Si -1.988 1.086 18.306", "Si -2.008 1.079 20.664", "Si -7.786 2.190 21.452", "Si -7.806 2.184 23.810", "Si -5.883 3.294 24.596", "Si -5.903 3.288 26.954", "Si -3.983 4.402 27.745", "Si -4.004 4.400 30.107", "Si -2.072 5.507 30.885", "Si -3.913 4.419 18.305", "Si -3.933 4.413 20.663", "Si -2.011 5.523 21.449", "Si -2.032 5.517 23.806", "Si -7.809 6.626 24.592", "Si -7.829 6.619 26.949", "Si -5.908 1.061 27.733", "Si -5.929 1.054 30.088", "Si -4.007 2.168 30.864", "Si -5.978 5.493 33.249", "Si -4.040 -0.070 33.974", "Si -4.073 -0.044 36.311", "Si -2.884 1.175 39.377", "Si -7.862 2.153 33.254", "Si -5.936 3.270 34.034", "Si -5.983 3.298 36.397", "Si -4.018 4.439 37.190", "Si -2.869 4.541 39.385", "Si -2.087 5.501 33.244", "Si -0.185 -0.053 34.104", "Si -0.213 -0.075 36.503", "Si -5.581 1.160 39.537", "Si -4.026 2.160 33.213", "Si -2.103 3.266 33.989", "Si -2.101 3.301 36.329", "Si -7.912 4.348 37.284", "Si -5.248 4.544 39.499", "Hf -0.178 4.527 40.007", "Ni -4.109 6.262 40.601", "Ni -2.889 6.196 42.963", "Ni -6.674 4.511 42.926", "Si -1.264 4.515 42.674", "Si -6.324 6.251 41.375", "Si -1.839 6.301 40.927", "Si -4.414 4.515 42.161", "Ni -4.458 4.516 44.409", "Ni -0.641 6.141 44.383", "Si -2.889 6.170 45.220", "Si -6.068 6.164 44.583", "Si -0.964 4.513 45.976", "Ni -0.138 1.184 40.660", "Ni -4.114 2.785 40.565", "Ni -2.892 2.844 42.955", "Ni -6.671 1.193 43.071", "Si -1.235 1.187 42.856", "Si -6.322 2.794 41.342", "Si -1.844 2.750 40.908", "Si -4.487 1.195 42.251", "Ni -4.439 1.184 44.478", "Ni -0.640 2.888 44.384", "Si -2.888 2.862 45.218", "Si -6.067 2.872 44.591", "Si -0.942 1.179 45.939", "Si -5.952 1.073 37.194", "Si -2.194 1.086 37.133", "Ni -7.092 6.179 46.720", "Ni -3.206 4.514 46.792", "Si -5.477 4.513 46.571", "Ni -0.951 4.511 48.224", "Ni -4.839 6.179 48.152", "Ni -3.610 6.175 50.481", "Ni -7.405 4.509 50.527", "Si -1.987 4.508 50.357", "Si -7.090 6.179 48.981", "Si -2.561 6.182 48.372", "Si -5.166 4.510 49.725", "Ni -5.131 4.506 51.980", "Ni -1.325 6.173 51.924", "Ni -0.077 6.173 54.255", "Ni -3.883 4.506 54.311", "Si -6.162 4.506 54.104", "Si -3.571 6.173 52.748", "Si -6.744 6.173 52.130", "Si -1.636 4.506 53.486", "Ni -7.093 2.846 46.722", "Ni -3.203 1.180 46.771", "Si -5.484 1.179 46.581", "Ni -0.952 1.177 48.204", "Ni -4.837 2.843 48.152", "Ni -3.610 2.843 50.482", "Ni -7.404 1.174 50.532", "Si -1.984 1.174 50.354", "Si -7.089 2.840 48.983", "Si -2.562 2.840 48.372", "Si -5.162 1.176 49.726", "Ni -5.131 1.172 51.980", "Ni -1.325 2.839 51.924", "Ni -0.077 2.839 54.255", "Ni -3.883 1.172 54.311", "Si -6.162 1.172 54.104", "Si -3.571 2.839 52.748", "Si -6.744 2.839 52.130", "Si -1.636 1.172 53.486"]}, "notes_on_the_results": {"warnings": ["At the interface, the listed site with Hf in place of Ni and an r²SCAN energy of +0.22 eV is lower in energy than the main one in the wider cell, and the lower density's values take it. In r²SCAN the main site lies 0.9 eV higher there than in the small cell, so its low energy may be only the dense sheet's.", "Inside NiSi, r²SCAN puts Hf 0.87 eV lower in place of Si, so the main value from there isn't counted from its lowest site.", "In r²SCAN the segregation energy from NiSi changes by −0.23 eV at the lower density, so the main value isn't a lone dopant's."]}, "run_times": ["r²SCAN relaxation in our DFT code, 38 runs (152 to 304 atoms): 188 to 1,042 s each on 16 vCPUs (AMD EPYC, Intel Xeon).", "search of the dopant's sites with the learned potential PET-MAD (152 atoms): 575 s on 16 vCPUs (AMD EPYC).", "r²SCAN single point in our DFT code, 25 runs (2 to 304 atoms): 3 to 745 s each on 16 vCPUs (AMD EPYC, Intel Xeon).", "HSE06 single point in our DFT code, 6 runs (152 atoms): 292 to 444 s each on 32 vCPUs (AMD EPYC).", "r²SCAN band edges of a bulk crystal in our DFT code, 2 runs (2 atoms): 5 s each on 16 vCPUs (AMD EPYC).", "HSE06 band edges of a bulk crystal in our DFT code (2 atoms): 7 s on 16 vCPUs (AMD EPYC)."]}